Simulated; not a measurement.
{"formula": "Tl2CaPtO6", "space_group": "P2_1/c", "property": "orbital make-up of the electronic states", "method": {"name": "r²SCAN, with Löwdin's projections of the states", "program": "our DFT code", "known_error": "In our tests on 61 crystals, our DFT code and VASP agreed within 0.05 eV on a centre and 1 point on a share nine times in ten, but another choice of orbitals often changes a share by 10 to 60% of itself, and typically moves a centre by 0.1 eV, or by 0.3 for an early metal's d and 0.7 for a metal's p."}, "notes": ["Our DFT code projects the states on free atoms' orbitals, made orthogonal by Löwdin's method, and our own script averages over energy, so counts and shares are approximate.", "A shell's centre is the mean energy of the middle 80% of its filled states, over all its element's atoms, and its marks are the means around their 10% and 90% points. Its count includes its share of the bonds, so a formally empty shell has one too.", "What a shell has below the lowest energy that is counted, as in the 2s bands of N, O and F, is left out, so its count can be short.", "Energies are from the valence-band top, and states are counted down to −12 eV, or −17 for Tl 6s. A shell may have gaps between its marks, so its centre is a mean and needn't be a level. Weight in a distant band can pull a mark far out, and the centre too.", "The shares of the highest filled and the lowest empty state are means over any states that are degenerate with them. Those within 0.3 eV can differ, since a flatter band nearby can outweigh that state.", "The rest of the states lies in shells that aren't named, such as most elements' outer s, or in no orbital, as between the atoms. Most metals' empty p shells aren't projected on, so their neighbours' counts and shares take in part of that weight.", "The empty d shell of Ca is projected on for the shares, and not for the counts.", "The d shell of Ca is wide enough to take in part of the neighbours' states, so its weight in the filled states can be too high.", "These states are calculated without spin–orbit coupling, which would split Pt 5d and Tl 6p."], "caution": "The crystal's structure or ground state is in some doubt; see the notes after the results.", "structure": {"cell": {"a": 5.627, "b": 5.702, "c": 9.834, "beta": 124.52}, "sites": [["Tl", "4e", 0.2216, 0.0422, 0.7354], ["Ca", "2a", 0, 0, 0], ["Pt", "2d", 0.5, 0, 0.5], ["O", "4e", 0.1566, 0.1725, 0.4522], ["O", "4e", 0.2418, 0.7178, 0.4124], ["O", "4e", 0.3994, 0.0922, 0.2764]], "relaxed_in": "r²SCAN", "starting_structure": "a calculated one from the Alexandria database"}, "values": {"filled_shells": {"Tl 6s": {"electrons_per_atom": 0.9, "centre_eV": -5.52, "lower_mark_eV": -7.1, "upper_mark_eV": -2.0}, "Tl 6p": {"electrons_per_atom": 0.7, "centre_eV": -3.53, "lower_mark_eV": -6.1, "upper_mark_eV": -1.0}, "Pt 5d": {"electrons_per_atom": 7.5, "centre_eV": -3.69, "lower_mark_eV": -6.3, "upper_mark_eV": -0.3}, "O 2p": {"electrons_per_atom": 4.9, "centre_eV": -3.09, "lower_mark_eV": -6.1, "upper_mark_eV": -1.0}}, "shares_within_0.3_eV_of_the_valence_band_top_percent": {"O 2p": 54, "Pt 5d": 39, "Tl 6p": 3, "Ca 3d": 1, "Tl 6s": 1, "the rest": 3}, "shares_within_0.3_eV_of_the_conduction_band_bottom_percent": {"O 2p": 43, "Tl 6s": 24, "Pt 5d": 7, "Tl 6p": 2, "Ca 3d": 1, "the rest": 22}, "shares_of_the_highest_filled_state_percent": {"O 2p": 56, "Pt 5d": 39, "Tl 6p": 2, "Ca 3d": 1, "the rest": 1}, "shares_of_the_lowest_empty_state_percent": {"O 2p": 45, "Tl 6s": 17, "Pt 5d": 15, "Ca 3d": 1, "Tl 6p": 1, "the rest": 21}}, "ground_state": {"method": "r²SCAN", "program": "our DFT code", "energy_above_hull_meV_per_atom": 40, "magnetic_order": "none"}, "notes_on_the_results": {"notes": ["The remaining notes are on the crystal's structure and ground state.", "In r²SCAN, a gap as narrow as this crystal's is often half the real one, or less."]}, "run_times": {"this_property": ["Our DFT code, r²SCAN single point with density of states, 2 runs (20 atoms, 100 k-points, 700-point k-mesh for the density of states): 64 to 76 s each on 16 vCPUs (Intel Xeon).", "Of these, the runs added for the analysis of the shells (methods run: r²SCAN) used 20 vCPU-minutes.", "Of these, the runs added for the analysis of the band edges (methods run: r²SCAN) used 17 vCPU-minutes.", "A calculation may also rest on runs that weren't added for it."]}}